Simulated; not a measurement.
{"formula": "VOF", "space_group": "P2_1", "property": "infrared spectrum", "method": {"name": "r²SCAN+U (U = 1 eV on V), from the harmonic vibrations at Γ and the Born charges, with those charges from Berry phases, and with the electronic permittivity in HSE06", "program": "dft", "known_error": "In our tests of r²SCAN on 200 measured infrared and Raman lines of 41 crystals, half of the frequencies were within 1.6% and nine in ten within 7%, soft ones worst, but no intensity was compared with a measurement; none of those tests was on a magnet."}, "notes": ["In our tests HSE06's electronic permittivity was 5% below the measured one in MnO, and 7 to 25% below PBEsol+U's in four oxides.", "By symmetry, the optical modes are 26A + 25B, seen in both Raman and infrared spectra.", "Only a few kinds of bond are examined in naming a mode's motion, so it may also stretch others.", "The lines are at their harmonic, transverse frequencies. Stability away from Γ wasn't calculated. Intensities are areas, averaged over directions and for a mole of the formula as it's written. A relative one has the largest as 100. Brackets give the direction of the field that is absorbed. Only the main shares of the kinetic energy are given.", "The remaining notes are on the crystal's structure and ground state.", "In our tests on oxides, the gap in r²SCAN with a U missed measured ones by 0.5 eV on average, and was about as often too wide as too narrow.", "r²SCAN+U can choose the wrong magnetic order, or give one to a crystal that really has none."], "structure": {"cell": {"a": 4.623, "b": 4.637, "c": 9.231, "beta": 90.21}, "sites": [["V", "2a", 0.211, 0, 0.0835], ["V", "2a", 0.2208, 0.9912, 0.7487], ["V", "2a", 0.2803, 0.0522, 0.4168], ["O", "2a", 0.0555, 0.1975, 0.9158], ["O", "2a", 0.0651, 0.2054, 0.2517], ["O", "2a", 0.435, 0.8427, 0.583], ["F", "2a", 0.0409, 0.2314, 0.5831], ["F", "2a", 0.4417, 0.7894, 0.9167], ["F", "2a", 0.4627, 0.8174, 0.2492]], "relaxed_in": "r²SCAN+U (U = 1 eV on V)", "starting_structure": "a calculated one from the Alexandria database"}, "values": {"infrared_active_lines": 51, "strongest_line_cm-1": 451, "its_intensity_km_per_mol": 877, "total_intensity_km_per_mol": 2488, "highest_polar_longitudinal_frequency_cm-1": 783, "lines": [{"frequency_cm-1": 109, "symmetry": "A (∥ b)", "relative_intensity": 0, "raman_active": true, "kinetic_energy": "F 70%, O 30%"}, {"frequency_cm-1": 145, "symmetry": "B (⊥ b)", "relative_intensity": 2, "raman_active": true, "kinetic_energy": "V 56%, F 33%"}, {"frequency_cm-1": 150, "symmetry": "A (∥ b)", "relative_intensity": 0, "raman_active": true, "kinetic_energy": "V 69%, O 19%"}, {"frequency_cm-1": 155, "symmetry": "A (∥ b)", "relative_intensity": 0, "raman_active": true, "kinetic_energy": "V 69%, F 17%"}, {"frequency_cm-1": 161, "symmetry": "B (⊥ b)", "relative_intensity": 0, "raman_active": true, "kinetic_energy": "V 71%, F 19%"}, {"frequency_cm-1": 188, "symmetry": "B (⊥ b)", "relative_intensity": 0, "raman_active": true, "kinetic_energy": "F 71%, O 16%"}, {"frequency_cm-1": 188, "symmetry": "A (∥ b)", "relative_intensity": 0, "raman_active": true, "kinetic_energy": "F 53%, V 27%, O 20%"}, {"frequency_cm-1": 200, "symmetry": "A (∥ b)", "relative_intensity": 0, "raman_active": true, "kinetic_energy": "V 63%, F 29%"}, {"frequency_cm-1": 229, "symmetry": "B (⊥ b)", "relative_intensity": 3, "raman_active": true, "kinetic_energy": "F 75%, V 19%"}, {"frequency_cm-1": 234, "symmetry": "A (∥ b)", "relative_intensity": 0, "raman_active": true, "kinetic_energy": "F 78%"}, {"frequency_cm-1": 238, "symmetry": "B (⊥ b)", "relative_intensity": 0, "raman_active": true, "kinetic_energy": "F 64%, O 23%"}, {"frequency_cm-1": 246, "symmetry": "A (∥ b)", "relative_intensity": 0, "raman_active": true, "kinetic_energy": "O 52%, F 32%, V 16%"}, {"frequency_cm-1": 261, "symmetry": "A (∥ b)", "relative_intensity": 7, "raman_active": true, "kinetic_energy": "V 37%, O 33%, F 30%"}, {"frequency_cm-1": 264, "symmetry": "B (⊥ b)", "relative_intensity": 8, "raman_active": true, "kinetic_energy": "O 48%, F 27%, V 25%"}, {"frequency_cm-1": 267, "symmetry": "B (⊥ b)", "relative_intensity": 3, "raman_active": true, "kinetic_energy": "V 47%, F 42%"}, {"frequency_cm-1": 276, "symmetry": "A (∥ b)", "relative_intensity": 5, "raman_active": true, "kinetic_energy": "F 45%, V 40%"}, {"frequency_cm-1": 292, "symmetry": "B (⊥ b)", "relative_intensity": 8, "raman_active": true, "kinetic_energy": "V 70%, F 24%"}, {"frequency_cm-1": 294, "symmetry": "A (∥ b)", "relative_intensity": 0, "raman_active": true, "kinetic_energy": "V 76%"}, {"frequency_cm-1": 301, "symmetry": "A (∥ b)", "relative_intensity": 1, "raman_active": true, "kinetic_energy": "V 84%"}, {"frequency_cm-1": 303, "symmetry": "B (⊥ b)", "relative_intensity": 3, "raman_active": true, "kinetic_energy": "V 65%, O 24%"}, {"frequency_cm-1": 314, "symmetry": "B (⊥ b)", "relative_intensity": 0, "raman_active": true, "kinetic_energy": "F 62%, O 26%"}, {"frequency_cm-1": 323, "symmetry": "A (∥ b)", "relative_intensity": 4, "raman_active": true, "kinetic_energy": "O 50%, F 43%"}, {"frequency_cm-1": 334, "symmetry": "B (⊥ b)", "relative_intensity": 7, "raman_active": true, "kinetic_energy": "V 43%, O 41%, F 16%"}, {"frequency_cm-1": 335, "symmetry": "A (∥ b)", "relative_intensity": 2, "raman_active": true, "kinetic_energy": "F 51%, O 35%"}, {"frequency_cm-1": 346, "symmetry": "A (∥ b)", "relative_intensity": 3, "raman_active": true, "kinetic_energy": "V 58%, F 30%"}, {"frequency_cm-1": 349, "symmetry": "B (⊥ b)", "relative_intensity": 0, "raman_active": true, "kinetic_energy": "V 59%, O 24%, F 17%"}, {"frequency_cm-1": 359, "symmetry": "A (∥ b)", "relative_intensity": 0, "raman_active": true, "kinetic_energy": "F 57%, V 36%"}, {"frequency_cm-1": 362, "symmetry": "B (⊥ b)", "relative_intensity": 4, "raman_active": true, "kinetic_energy": "F 61%, V 27%"}, {"frequency_cm-1": 367, "symmetry": "B (⊥ b)", "relative_intensity": 0, "raman_active": true, "kinetic_energy": "O 46%, F 30%, V 24%"}, {"frequency_cm-1": 380, "symmetry": "A (∥ b)", "relative_intensity": 0, "raman_active": true, "kinetic_energy": "F 55%, V 36%"}, {"frequency_cm-1": 387, "symmetry": "A (∥ b)", "relative_intensity": 0, "raman_active": true, "kinetic_energy": "V 64%, F 22%"}, {"frequency_cm-1": 389, "symmetry": "B (⊥ b)", "relative_intensity": 2, "raman_active": true, "kinetic_energy": "V 51%, F 42%"}, {"frequency_cm-1": 395, "symmetry": "B (⊥ b)", "relative_intensity": 0, "raman_active": true, "kinetic_energy": "F 47%, O 42%"}, {"frequency_cm-1": 400, "symmetry": "B (⊥ b)", "relative_intensity": 4, "raman_active": true, "kinetic_energy": "V 51%, F 44%"}, {"frequency_cm-1": 407, "symmetry": "A (∥ b)", "relative_intensity": 0, "raman_active": true, "kinetic_energy": "F 65%, V 32%"}, {"frequency_cm-1": 411, "symmetry": "A (∥ b)", "relative_intensity": 2, "raman_active": true, "kinetic_energy": "F 82%"}, {"frequency_cm-1": 415, "symmetry": "B (⊥ b)", "relative_intensity": 0, "raman_active": true, "kinetic_energy": "F 75%"}, {"frequency_cm-1": 436, "symmetry": "A (∥ b)", "relative_intensity": 7, "raman_active": true, "kinetic_energy": "F 69%, V 24%"}, {"frequency_cm-1": 440, "symmetry": "B (⊥ b)", "relative_intensity": 9, "raman_active": true, "kinetic_energy": "F 66%, V 27%"}, {"frequency_cm-1": 451, "symmetry": "B (⊥ b)", "relative_intensity": 100, "raman_active": true, "kinetic_energy": "O 61%, V 30%", "motion": "stretches V–O"}, {"frequency_cm-1": 504, "symmetry": "A (∥ b)", "relative_intensity": 2, "raman_active": true, "kinetic_energy": "O 87%", "motion": "stretches V–O"}, {"frequency_cm-1": 517, "symmetry": "B (⊥ b)", "relative_intensity": 15, "raman_active": true, "kinetic_energy": "O 91%", "motion": "stretches V–O"}, {"frequency_cm-1": 522, "symmetry": "A (∥ b)", "relative_intensity": 3, "raman_active": true, "kinetic_energy": "O 92%", "motion": "stretches V–O"}, {"frequency_cm-1": 581, "symmetry": "A (∥ b)", "relative_intensity": 0, "raman_active": true, "kinetic_energy": "O 88%", "motion": "stretches V–O"}, {"frequency_cm-1": 584, "symmetry": "B (⊥ b)", "relative_intensity": 11, "raman_active": true, "kinetic_energy": "O 83%", "motion": "stretches V–O"}, {"frequency_cm-1": 608, "symmetry": "A (∥ b)", "relative_intensity": 30, "raman_active": true, "kinetic_energy": "O 82%, V 16%", "motion": "stretches V–O"}, {"frequency_cm-1": 636, "symmetry": "B (⊥ b)", "relative_intensity": 0, "raman_active": true, "kinetic_energy": "O 73%, V 21%", "motion": "stretches V–O"}, {"frequency_cm-1": 638, "symmetry": "A (∥ b)", "relative_intensity": 10, "raman_active": true, "kinetic_energy": "O 73%, V 21%", "motion": "stretches V–O"}, {"frequency_cm-1": 673, "symmetry": "B (⊥ b)", "relative_intensity": 14, "raman_active": true, "kinetic_energy": "O 89%", "motion": "stretches V–O"}, {"frequency_cm-1": 685, "symmetry": "A (∥ b)", "relative_intensity": 7, "raman_active": true, "kinetic_energy": "O 89%", "motion": "stretches V–O"}, {"frequency_cm-1": 712, "symmetry": "B (⊥ b)", "relative_intensity": 0, "raman_active": true, "kinetic_energy": "O 90%", "motion": "stretches V–O"}]}, "ground_state": {"method": "r²SCAN+U", "program": "dft", "energy_above_hull_meV_per_atom": 6, "magnetic_order": "ferromagnetic"}, "notes_on_the_results": {"notes": ["The Born charges, as means over directions and each element's atoms, are 3.72 for V, −2.40 for O and −1.32 for F. A line's dipole needn't follow from the mean Born charges, since their principal values run from 2.12 to 5.40 for V, from −3.60 to −0.78 for O and from −2.24 to −0.65 for F.", "The remaining notes are on the crystal's structure and ground state.", "The crystal lies 6 meV per atom above another structure of this formula, one from our own calculations in space group Pmn2_1."]}, "run_times": {"this_property": ["r²SCAN+U finite-difference Γ-point phonons with their ground state (18 atoms, 120 k-points, spin-polarised): 35 min on 16 vCPUs (Intel Xeon).", "r²SCAN+U single point with Berry-phase polarisation, 55 runs (18 atoms, 256 k-points, spin-polarised): 20 s to 2.6 min each on 16 vCPUs, summing to 64 min.", "HSE06 single point (18 atoms, 48 k-points, spin-polarised): 4.5 min on 16 vCPUs (Intel Xeon).", "HSE06 DFPT permittivity and Born charges with their ground state (18 atoms, 48 k-points, further k-points of its own for the field's response, spin-polarised): 13 min on 32 vCPUs (Intel Xeon).", "Together these used 34 vCPU-hours."]}}